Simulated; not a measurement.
{"formula": "MgNiSnO4", "space_group": "Imma", "property": "magnetic ordering temperature, exchange couplings and magnons", "method": {"name": "r²SCAN+U (U = 2.4 eV on Ni) fit to collinear orders' energies, with a classical Monte Carlo", "program": "The DFT code and UppASD 6.0.2", "known_error": "On oxides and fluorides with a U it was mostly too low, and came within a quarter of the measured ordering temperature for 7 of 9 in our first test but only 1 of 11 in a second, where it gave 0.1 to 2 times the measured one, and it was far too high for a ferromagnetic iodide."}, "notes": ["The couplings are from the energies of collinear orders, with the relaxed crystal held. 15 runs were made, in cells of up to 28 atoms. The k-meshes have 30 to 64 points.", "The magnons are from linear spin-wave theory without anisotropy.", "The Curie–Weiss temperature is much rougher than an ordering temperature, and can have the wrong sign where couplings compete.", "A coupling's neighbours are the number of such pairs that an atom of its first site has, on average.", "With the same couplings, quantum spins S would have mean-field and Curie–Weiss temperatures (S + 1)/S times as large as these classical ones.", "With a U the couplings and magnons may still be too strong. Classical spins order too low, which can hide that in the temperature.", "The values leave out spin–orbit coupling.", "The remaining notes are on the crystal's structure and ground state.", "In our tests on oxides of divalent Mn or Ni, the gap in r²SCAN with a U was mostly too narrow, by up to 1.8 eV.", "r²SCAN+U can choose the wrong magnetic order, or give one to a crystal that really has none."], "structure": {"cell": {"a": 6.034, "b": 6.218, "c": 8.562}, "sites": [["Mg", "4e", 0, 0.25, 0.6344], ["Ni", "4c", 0.25, 0.25, 0.25], ["Sn", "4a", 0, 0, 0], ["O", "8h", 0, 0.0173, 0.2369], ["O", "8i", 0.2327, 0.25, 0.0035]], "relaxed_in": "r²SCAN+U (U = 2.4 eV on Ni)", "starting_structure": "a calculated one from the Alexandria database"}, "values": {"neel_temperature_K": 19, "mean_field_temperature_K": 29, "curie_weiss_temperature_K": -3.0, "model_keeps_the_order": true, "magnon_bandwidth_meV": 15, "fastest_magnon_speed_km_per_s": 2.7, "slowest_magnon_speed_km_per_s": 1.4, "mean_spins_with_what_they_induce_μB": {"Ni": 2.0}, "chief_couplings": [{"pair": "Ni–Ni", "distance_Å": 3.02, "neighbours": 2, "spins": "parallel", "J_meV": 2.58}, {"pair": "Ni–Ni", "distance_Å": 5.29, "neighbours": 4, "spins": "opposed", "J_meV": 0.05}, {"pair": "Ni–Ni", "distance_Å": 6.03, "neighbours": 2, "spins": "parallel", "J_meV": -0.61}, {"pair": "Ni–Ni", "distance_Å": 6.09, "neighbours": 4, "spins": "opposed", "J_meV": -0.91}, {"pair": "Ni–Ni", "distance_Å": 6.09, "neighbours": 4, "spins": "opposed", "J_meV": -0.18}, {"pair": "Ni–Ni", "distance_Å": 6.22, "neighbours": 2, "spins": "parallel", "J_meV": -0.26}]}, "ground_state": {"method": "r²SCAN+U", "program": "dft", "energy_above_hull_meV_per_atom": 12, "magnetic_order": "antiferromagnetic"}, "notes_on_the_results": {"notes": ["They are fitted to E = −Σ J e·e over pairs of unit vectors, so a positive J favours parallel spins. There are 7 couplings, out to 6.9 Å, which take in those of longer bonds. Of the couplings, 1 is too small to tell from none, and taken as none. The fit misses the energies by 0.02 meV per spin, where those energies span 9.6 meV per spin.", "All of one atom's couplings add up to: Ni +7.61 meV. In such a sum each counts as positive where it favours this order. In the model, parallel spins lie 4.2 meV per spin above this order, with the structure held.", "In the model this order is stable against every small turn, so no spiral, canting or other order lies lower."]}, "run_times": {"this_property": ["r²SCAN+U single point, 5 runs (spin-polarised): from 13 s (14 atoms, 4×4×4 k-mesh) to 31 s (28 atoms, 36 k-points) on 4 vCPUs (AMD EPYC), summing to 1.8 min.", "r²SCAN+U single point, 10 runs (28 atoms, spin-polarised): from 6 s (30 k-points) to 17 s (32 k-points) on 16 vCPUs (AMD EPYC), summing to 2.0 min.", "UppASD, classical Heisenberg Monte Carlo temperature scan with the model's ground state and spin waves (4 spins and 36 couplings per cell, supercells of some thousands of spins): 22 s on 16 vCPUs (AMD EPYC).", "Together these used 45 vCPU-minutes."]}}